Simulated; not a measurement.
{"formula": "YNi2", "space_group": "P6/mmm", "property": "magnetic ground state among collinear orders", "method": {"name": "r²SCAN", "program": "dft", "known_error": "On metals of V to Ni other than oxides and halides in our tests, it told rightly whether a magnet has a net moment or is an antiferromagnet in 82 of 96, made strong magnets' net moments 14% too large on average, and gave moments to 13 of 22 that have no magnetic order. Its competing phases and elements may have used any of our builds. Put on one zero, their energies agreed within 0.13 meV per atom in nine of ten, but about one magnetic run in fifty ended in another state."}, "notes": ["The moments are spins alone, and a site's is that within a sphere whose radius is about 0.4 of its atom's shortest bond.", "Plain r²SCAN's moments in the antiferromagnetic metals that we tested were about right where the measured ones are large, but 1 to 2 μB too high where those are about 2 μB or less. Plain r²SCAN also gives moments, small or large, to many metals that have no magnetic order."], "caution": "Some of these results are doubtful; see the notes after them.", "structure": {"cell": {"a": 3.94, "c": 3.81}, "sites": [["Y", "1a", 0, 0, 0], ["Ni", "2d", "1/3", "2/3", 0.5]], "relaxed_in": "r²SCAN", "starting_structure": "a calculated one from the Alexandria database"}, "values": {"magnetic_order": "antiferromagnetic", "kind_of_order_is_decided_in_this_method": true, "net_moment_μB_per_formula_unit": 0.0, "site_moments_μB": {"Ni": [0.4, -0.4]}, "list_of_orders": [{"order": "the ground state's order (spins opposed in all of the Ni–Ni pairs at 3.82 Å)", "energy_meV_per_magnetic_atom": -4.2}, {"order": "parallel spins", "energy_meV_per_magnetic_atom": 0}, {"order": "no moments", "energy_meV_per_magnetic_atom": 16.2}]}, "ground_state": {"method": "r²SCAN", "program": "dft", "energy_above_hull_meV_per_atom": 28}, "notes_on_the_results": {"notes": ["By their coarse meshes of k-points, the list's energies can be several meV off.", "Another structure of this formula, one from the Materials Project in space group Fd-3m, lies 23 meV per atom below the crystal.", "Spins are parallel out to 2.27 Å, and opposed in all of the Ni–Ni pairs at 3.81 Å and in none at 3.94 Å. The spins form alternating (001) layers, 3.8 Å apart. DFT often gives a metal weak moments that the real one lacks, so this one's may not be real.", "This is the lowest state found from ten collinear starts. The list's distances and energies, per Ni, are from rougher runs with fewer k-points, on the structure relaxed from parallel spins. With the two compared states relaxed and with the full k-points, this state lies 4.3 meV per Ni below parallel spins."]}}